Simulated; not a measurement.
{"formula": "TiTaCAs", "space_group": "P6_3mc", "property": "relaxed structure and formation energy", "method": {"name": "r²SCAN", "program": "dft", "known_error": "On compounds other than oxides and halides in our tests, it missed measured formation enthalpies by 0.06 eV per atom and volumes by 1.6% on average. Its competing phases and elements may have used any of our builds. Put on one zero, their energies agreed within 0.13 meV per atom in nine of ten, but about one magnetic run in fifty ended in another state."}, "notes": ["A learned potential took the relaxation's first steps, and DFT finished it. No distortion of lower symmetry was looked for, except any that an order of spins or orbitals brings, so the crystal may be unstable against one.", "The values with spin–orbit coupling rest on a further run, with no atom moved. All the others leave it out.", "The hull is built from a list of measured and predicted phases of these elements, in the same method. Most of those were relaxed by a learned potential and then loosely by DFT, which in a few left the potential's cell as it was.", "In our tests the cohesive energies of 22 transition metals missed by 0.4 eV per atom on average, and a compound carries its elements' errors in proportion.", "The states at the Fermi level are averaged over about 0.1 eV.", "The formation energy is relative to ω-Ti (lower in r²SCAN than its usual form), bcc Ta, graphite and black As (not its usual form).", "Our list of phases has no other structure of this formula, so none was compared."], "values": {"formation_energy_eV_per_atom": -0.903, "energy_above_hull_meV_per_atom": 0, "cohesive_energy_eV_per_atom": 6.68, "band_gap_eV": 0.0, "states_at_fermi_level_per_eV_per_atom": 0.2, "unenhanced_sommerfeld_coefficient_mJ_per_K2_per_mol_of_atoms": 0.47, "density_g_per_cm3": 9.57, "volume_Å3_per_atom": 13.69, "magnetic_order": "none", "formation_energy_with_spin_orbit_eV_per_atom": -0.901, "band_gap_with_spin_orbit_eV": 0.0, "states_at_fermi_level_with_spin_orbit_per_eV_per_atom": 0.19, "dimensions_of_bonding": 3, "is_polar": true, "nearest_neighbours_Å": {"Ti–C": 2.19, "Ta–C": 2.22, "Ti–As": 2.61}, "neighbours": {"Ti": "3 C at 2.19 Å, 3 As at 2.61 Å, 3 Ta at 2.95 Å and 6 Ti at 3.27 Å [TiC₃As₃ octahedron, angles 78 to 97°]", "Ta": "3 C at 2.22 Å, 3 As at 2.64 Å, 3 Ti at 2.95 Å and 6 Ta at 3.27 Å [TaC₃As₃ octahedron, angles 77 to 95°]", "C": "3 Ti at 2.19 Å and 3 Ta at 2.22 Å", "As": "3 Ti at 2.61 Å and 3 Ta at 2.64 Å"}, "lowest_mixture_of_other_formulas": [{"formula": "Ti2Ta4C3As3", "space_group": "C2/c", "share_of_atoms": 0.5, "formation_energy_eV_per_atom": -0.845, "structure_is_from": "OQMD"}, {"formula": "TiAs", "space_group": "P6_3/mmc", "share_of_atoms": 0.25, "formation_energy_eV_per_atom": -1.06, "structure_is_from": "the Materials Project"}, {"formula": "TiTa2C3", "space_group": "Immm", "share_of_atoms": 0.25, "formation_energy_eV_per_atom": -0.848, "structure_is_from": "Alexandria"}], "energy_above_that_mixture_meV_per_atom": -3}, "structure": {"cell": {"a": 3.273, "c": 11.801}, "sites": [["Ti", "2b", "1/3", "2/3", 0], ["Ta", "2b", "1/3", "2/3", 0.3084], ["C", "2a", 0, 0, 0.4066], ["As", "2b", "1/3", "2/3", 0.6528]], "relaxed_in": "r²SCAN", "before_relaxation": {"source": "a calculated one from the Open Quantum Materials Database", "space_group": "P6_3mc", "cell": {"a": 3.275, "c": 11.904}, "sites": [["Ti", "2b", "1/3", "2/3", 0], ["Ta", "2b", "1/3", "2/3", 0.3095], ["C", "2a", 0, 0, 0.4071], ["As", "2b", "1/3", "2/3", 0.6526]]}}, "notes_on_the_results": {"notes": ["Through its 3 C and 3 As, Ti shares a face with 1 Ta, edges with 6 Ti and 3 Ta, and corners with 9 Ta. Through its 3 C and 3 As, Ta shares a face with 1 Ti, edges with 3 Ti and 6 Ta, and corners with 9 Ti.", "The relaxed crystal is itself among the listed phases, one from OQMD.", "No lower state came from starting with parallel spins.", "Its electrons could fill whole bands, but these overlap the next by at least 0.95 eV."]}, "run_times": {"relaxation_and_ground_state": ["The learned potential PET-MAD, first guess at the structure, which DFT may not use (8 atoms): 12 s on 4 vCPUs (Intel Xeon).", "r²SCAN single point, 5 runs (8 atoms): from 11 s (363 k-points, light settings) to 21 s (1,125 k-points) on 4 vCPUs (AMD EPYC), summing to 76 s.", "r²SCAN relaxation (8 atoms, 576 k-points, 5 steps): 26 s on 4 vCPUs (AMD EPYC).", "r²SCAN single point with band energies (8 atoms, 576 k-points, bands at 184 k-points): 23 s on 4 vCPUs (AMD EPYC).", "r²SCAN single point with density of states (8 atoms, 243 k-points, 1,944-point k-mesh for the density of states): 17 s on 4 vCPUs (AMD EPYC).", "r²SCAN+SOC single point with density of states (8 atoms, 243 k-points, 1,944-point k-mesh for the density of states): 21 s on 16 vCPUs (AMD EPYC).", "Together these used 16 vCPU-minutes."]}}